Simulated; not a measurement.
{"formula": "Ba3NiIr2O9", "space_group": "P6_3/mmc", "property": "Bader charges", "method": {"name": "r²SCAN+U (U = 2.4 eV on Ni), with Bader's analysis of the density", "program": "our DFT code", "known_error": "In our tests on over 100 crystals, our DFT code's and VASP's mean charges of an element differed by 0.01 e in the median, and by about 0.3 e at most, in perchlorates, where our DFT code's match a calculation with all the electrons."}, "notes": ["Sites are numbered by element in the order of the structure's list, and are given only where an element's atoms differ by 0.05 e or more.", "A Bader charge is not an oxidation state: in a salt it's usually smaller, and in an alloy it also counts how the atoms share the space.", "Our own script averages the atoms' charges, and gives any maximum of the density on a bond between two like atoms of a non-metal or metalloid to those atoms.", "Electrons between the atoms, as in an electride, count as an atom's unless the density has a maximum there.", "The values leave out spin–orbit coupling.", "The remaining notes are on the crystal's structure and ground state.", "The magnetic orders were compared without spin–orbit coupling, which is strong on Ir, and can change which is lowest.", "r²SCAN+U can choose the wrong magnetic order, or give one to a crystal that really has none."], "caution": "The crystal's structure or ground state is in some doubt; see the notes after the results.", "values": {"mean_charges_e": {"Ba": 1.62, "Ni": 1.43, "Ir": 1.91, "O": -1.12}, "charges_of_unlike_sites_e": {"O1": -1.09, "O2": -1.14}, "mean_basin_volumes_Å3": {"Ba": 21.8, "Ni": 8.5, "Ir": 11.0, "O": 12.1}}, "structure": {"cell": {"a": 5.765, "c": 14.234}, "sites": [["Ba", "2b", 0, 0, 0.25], ["Ba", "4f", "1/3", "2/3", 0.0856], ["Ni", "2a", 0, 0, 0], ["Ir", "4f", "1/3", "2/3", 0.6563], ["O", "6h", 0.5139, 0.0278, 0.25], ["O", "12k", 0.1706, 0.3412, 0.5824]], "relaxed_in": "r²SCAN+U (U = 2.4 eV on Ni)", "starting_structure": "a calculated one from the Materials Project"}, "ground_state": {"method": "r²SCAN+U", "program": "our DFT code", "energy_above_hull_meV_per_atom": 10, "magnetic_order": "ferromagnetic"}, "notes_on_the_results": {"notes": ["The remaining notes are on the crystal's structure and ground state.", "The Ir ions lie on a symmetry axis and, by a rough count from the net moment, may have their d level partly filled. Uniform strains that split it led to no clearly lower state, but no run started from a Jahn–Teller distortion that alternates from ion to ion. So r²SCAN+U could have missed a gap that needs such a distortion, or an order of the orbitals or charges.", "The crystal comes out as a metal with its U, which suits insulators: a U favours moments, and an order of charges or orbitals that would open a gap can be missed.", "Spin–orbit coupling takes the ground state's density of states at the Fermi level from 0.43 to 0.26 per eV per atom."]}, "run_times": {"this_property": ["Our DFT code, r²SCAN+U single point with Bader charges (30 atoms, 576 k-points, spin-polarised): 81 s on 16 vCPUs (AMD EPYC)."]}}